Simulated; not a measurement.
{"formula": "CoP4", "space_group": "P2_1/c", "property": "Bader charges", "method": {"name": "r²SCAN, with Bader's analysis of the density", "program": "our DFT code", "known_error": "In our tests on over 100 crystals, our DFT code's and VASP's mean charges of an element differed by 0.01 e in the median, and by about 0.3 e at most, in perchlorates, where our DFT code's match a calculation with all the electrons."}, "notes": ["A Bader charge is not an oxidation state: in a salt it's usually smaller, and in an alloy it also counts how the atoms share the space.", "Our own script averages the atoms' charges, and gives any maximum of the density on a bond between two like atoms of a non-metal or metalloid to those atoms.", "Electrons between the atoms, as in an electride, count as an atom's unless the density has a maximum there.", "The remaining notes are on the crystal's structure and ground state.", "r²SCAN puts the magnetic metals Cr, Fe and Co too low in energy beside many of their compounds, so one that has been made can seem unstable, most of all where that element is among its competing phases."], "caution": "The crystal's structure or ground state is in some doubt; see the notes after the results.", "values": {"mean_charges_e": {"Co": 0.31, "P": -0.08}, "mean_basin_volumes_Å3": {"Co": 10.7, "P": 15.4}}, "structure": {"cell": {"a": 4.701, "b": 4.669, "c": 6.686, "beta": 100.18}, "sites": [["Co", "2a", 0, 0, 0], ["P", "4e", 0.21, 0.1902, 0.7486], ["P", "4e", 0.3755, 0.6571, 0.0797]], "relaxed_in": "r²SCAN", "starting_structure": "a calculated one from the Alexandria database"}, "ground_state": {"method": "r²SCAN", "program": "our DFT code", "energy_above_hull_meV_per_atom": 102, "magnetic_order": "antiferromagnetic"}, "notes_on_the_results": {"notes": ["The remaining notes are on the crystal's structure and ground state.", "Only some starts reach its moments, and DFT often gives such a metal moments that the real one lacks, so this one's may not be real.", "The ground state's bands, in r²SCAN, touch or overlap only slightly, and that functional can close a real gap."]}, "run_times": {"this_property": ["Our DFT code, r²SCAN single point with Bader charges (20 atoms, 336 k-points, spin-polarised): 48 s on 16 vCPUs (AMD EPYC)."]}}